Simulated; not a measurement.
{"formula": "SrCl2·6H2O", "space_group": "P321", "property": "large polarons", "method": {"name": "r²SCAN+rVV10, by Fröhlich's model and Feynman's solution of it, from the band masses, the Born charges and the vibrations at Γ, with the response to a field in r²SCAN", "program": "dft", "known_error": "In our tests on six simple semiconductors and halides, the electrons' coupling lay within 20% of the value that follows from measurements in five (listed by Devreese, arXiv:cond-mat/0004497) and was half of it in CuCl (whose measured phonon we took from memory), and holes, edges of d or f bands and compounds of Pb, Bi or Po weren't tested."}, "notes": ["Masses are in electron masses, at the polar phonons' energy from each band edge, and α is the Fröhlich coupling. The model leaves out short-range forces, which can trap a carrier whatever its α.", "The remaining notes are on the crystal's structure and ground state.", "The gap in r²SCAN+rVV10 is typically 20 to 30% too narrow, by our tests."], "values": {"electron_frohlich_coupling": 3.43, "electron_polaron_binding_meV": 158, "electron_polaron_mass_m_e": 1.0, "hole_frohlich_coupling": 9.39, "hole_polaron_binding_meV": null, "hole_polaron_mass_m_e": null, "mean_longitudinal_polar_phonon_meV": 44}, "structure": {"cell": {"a": 7.886, "c": 4.013}, "sites": [["Sr", "1a", 0, 0, 0], ["O", "3e", 0.3245, 0, 0], ["O", "3f", 0.7768, 0, 0.5], ["H", "6g", 0.0981, 0.4472, 0.0998], ["H", "6g", 0.1129, 0.7576, 0.5185], ["Cl", "2d", "1/3", "2/3", 0.4273]], "relaxed_in": "r²SCAN+rVV10", "starting_structure": "a measured one from the Crystallography Open Database"}, "ground_state": {"method": "r²SCAN+rVV10", "program": "dft", "energy_above_hull_meV_per_atom": 0, "magnetic_order": "none"}, "notes_on_the_results": {"notes": ["ε∞ is 2.37 and ε₀ is 6.27, and 1/ε∞ − 1/ε₀, as a mean over directions, is 0.259. The longitudinal polar modes that screen most lie between 15 and 90 meV. One mean stands for them only roughly.", "Electrons, at Γ: the conductivity mass is 0.47, and α uses ⟨√m⟩² = 0.46. Summed over the polar modes, α is 3.43, and with a mean phonon of 44 meV the length √(ħ/2mω) is 13.7 Å. The polaron is bound by 158 meV, and its mass is 1.0.", "Holes, at Γ: the conductivity mass is 2.6, and α uses ⟨√m⟩² = 3.7. Summed over the polar modes, α is 9.39, and with a mean phonon of 42 meV the length √(ħ/2mω) is 5.0 Å. The polaron is bound by 518 meV, and its mass is 470. With the band's anisotropy, the coupling adds to the polaron's mass, to first order, as α = 15.02 would in a round band. By direction and band, the masses run from about 0.83 to 12 or more, so one mass stands for them only roughly. The polaron's binding and mass count as no value, since so strongly coupled a carrier may well trap itself and hop, which a large polaron's model doesn't describe.", "Each band within 0.12 eV of an edge is calculated out to 0.4 Å⁻¹ from it, and interpolated smoothly between the calculated directions. The conductivity mass is from the carriers' mean squared speed in those bands, by Boltzmann's weights. Their kT is set to two fifths of the phonons' energy, so that a parabolic band's current would be carried at that energy.", "For the coupling and the range of masses, a band is taken as a parabola in each direction, which understates α and the polaron's mass where it flattens further out. Where it doesn't reach the phonons' energy, the parabola is fitted where it comes nearest to that, and is rough. In the coupling, a split-off band counts by its Boltzmann factor at 300 K, or is left out if it's over 0.04 eV away and flat in some direction. A polaron's mass is the conductivity mass times the factor that Feynman's whole solution gives for the ellipsoid that best fits its band."]}, "run_times": {"this_property": ["r²SCAN+rVV10 finite-difference Γ-point phonons with their ground state (21 atoms, 45 k-points): 60 s on 16 vCPUs (AMD EPYC).", "r²SCAN DFPT permittivity and Born charges with their ground state (21 atoms, 45 k-points, further k-points of its own for the field's response): 10 s on 16 vCPUs (AMD EPYC).", "r²SCAN+rVV10 single point with band energies (21 atoms, 45 k-points, bands at 56 k-points): 8 s on 16 vCPUs (AMD EPYC).", "Together these used 21 vCPU-minutes."]}}